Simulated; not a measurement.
{"formula": "Li2U4W4O25", "space_group": "C2/c", "property": "effective masses", "method": {"name": "r²SCAN without spin–orbit coupling or phonons, as the bare bands' conductivity masses, averaged over each edge's carriers at 300 K", "program": "The DFT code and BoltzTraP2 26.3.1"}, "notes": ["A carrier's mass is the harmonic mean over directions.", "The distance to the next band is the least at one k-point, among the states within 0.1 eV of the edge.", "A density-of-states mass gives the effective density of states at 300 K, and can lie under the conductivity mass where a band isn't parabolic.", "Values are capped at 50 mₑ. A heavier mass is only rough, and the interpolation's noise can make it far too light.", "In reality an actinide's 5f bands are much changed by spin–orbit coupling and by correlation, which are left out, so the figures for any edge that is made of them are only a rough guide.", "Coordinates of k are in the reciprocal axes of the conventional cell.", "The remaining notes are on the crystal's structure and ground state.", "Where empty 5f levels set the gap, that in r²SCAN can be far narrower than a hybrid functional's, and we haven't tested it against measurement.", "With spin–orbit coupling a gap in r²SCAN is usually too narrow, so it needn't be nearer the real one than the gap without."], "caution": "Some of these results are doubtful; see the notes after them.", "structure": {"cell": {"a": 14.016, "b": 6.353, "c": 22.274, "beta": 98.95}, "sites": [["Li", "8f", 0.108, 0.461, 0.446], ["U", "4a", 0, 0, 0], ["U", "4e", 0, 0.0458, 0.25], ["U", "8f", 0.2072, 0.0458, 0.6556], ["W", "8f", 0.0807, 0.5033, 0.1873], ["W", "8f", 0.2203, 0.0063, 0.9125], ["O", "4e", 0, 0.4379, 0.25], ["O", "8f", 0.0095, 0.4824, 0.8739], ["O", "8f", 0.0151, 0.2724, 0.4822], ["O", "8f", 0.0875, 0.2103, 0.7124], ["O", "8f", 0.0912, 0.0407, 0.3168], ["O", "8f", 0.1074, 0.2105, 0.1906], ["O", "8f", 0.1128, 0.0461, 0.5867], ["O", "8f", 0.1131, 0.0747, 0.9443], ["O", "8f", 0.189, 0.4282, 0.6509], ["O", "8f", 0.1924, 0.4814, 0.0241], ["O", "8f", 0.1985, 0.2834, 0.4024], ["O", "8f", 0.2042, 0.4608, 0.275], ["O", "8f", 0.23, 0.2679, 0.8752]], "relaxed_in": "r²SCAN", "starting_structure": "a measured one from the Crystallography Open Database"}, "values": {"electron_mass_mₑ": "over 50", "electron_masses_by_direction_mₑ": {"along b": "over 50", "at 8° from a": "over 50", "at 8° from the normal to the ab plane": "over 50"}, "electron_density_of_states_mass_mₑ": 35, "effective_density_of_conduction_states_at_300_K_per_cm3": 5.3e+21, "conduction_bottom_at": "zone-boundary point k = (0.5, 0.5, 0)", "distance_to_the_next_conduction_band_eV": 0.0, "hole_mass_mₑ": 25, "hole_masses_by_direction_mₑ": {"at 23° from the normal to the bc plane": 15, "along b": 33, "at 6° from [10−1]": 41}, "hole_density_of_states_mass_mₑ": 14, "effective_density_of_valence_states_at_300_K_per_cm3": 1.2e+21, "valence_top_at": "near k = (1, 0.37, 0)", "distance_to_the_next_valence_band_eV": 0.0}, "ground_state": {"method": "r²SCAN", "program": "dft", "energy_above_hull_meV_per_atom": 0, "magnetic_order": "none"}, "notes_on_the_results": {"notes": ["The conduction band comes within 0.02 eV of its bottom at a point near k = (1, 0.37, 0) too.", "Electrons, whose edge lies at the zone-boundary point k = (0.5, 0.5, 0): 57 mₑ along b, 410 at 8° from a and 2700 at 8° from the normal to the ab plane, with a harmonic mean of 150. Their band comes within 0.02 eV of that edge at a point near k = (1, 0.37, 0), where the gap counts as direct. Their density-of-states mass, with all bands and valleys, is 35.4 mₑ. Two bands meet at the edge, to within 5 meV.", "HSE06 puts the conduction bottom at Γ, so the electrons' masses may differ from these.", "HSE06 puts the valence top at zone-boundary point k = (0.5, 0.5, −0.5), so the holes' masses may differ from these.", "A check of the slopes at some points suggests that the interpolation makes the holes about 10% too heavy.", "The remaining notes are on the crystal's structure and ground state.", "The ground state's band edges weren't searched for again with spin–orbit coupling, so its gap with that may be too wide."], "on_the_method": {"known_error": "We have no test on bands as narrow as its electrons' and holes', whose masses depend strongly on the functional, and whose real carriers often hop as small polarons."}}, "run_times": {"this_property": ["r²SCAN single point with band energies, 8 runs (70 atoms, 12 k-points): from 11 s (bands at 2 k-points) to 3.6 min (bands at 160 k-points) on 16 vCPUs, summing to 14 min.", "BoltzTraP2, band interpolation and Boltzmann transport (70 atoms, 36 bands, 147 irreducible k-points): 5 s on 4 vCPUs (AMD EPYC).", "Together these used 3.6 vCPU-hours."]}}